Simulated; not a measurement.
{"material": "amorphous Ge₇₂La₅Te₂₃ oxide", "nominal_atomic_percent": {"Ge": 24.2, "La": 1.68, "O": 66.39, "Te": 7.73}, "how_its_cells_were_made": "The learned potential PET-MAD-S 1.6 cooled 6 melts of about 100 atoms (starting temperature 3100 to 3600 K) at 67 to 78 K/ps, with its pressure corrected to DFT's, to 45% of their starting temperature, and then to 300 K in a few ps. VASP, in r²SCAN+rVV10 without spin, then relaxed each glass's atoms and volume at 0 K. Springs kept the hot anions from pairing. So fast a quench leaves more disorder than a real glass has, and the composition may really crystallise or unmix.", "cell": "Number 3 of 6. One cell's values scatter about the glass's.", "atoms_in_the_cell": {"Ge": 24, "La": 2, "O": 67, "Te": 8}, "structure": {"method": "A learned potential's quench, last relaxed in r²SCAN+rVV10 by our DFT code.", "cubic_cell_side_angstrom": 11.269, "positions_angstrom": {"Ge": [[7.96, 6.79, 7.73], [6.65, 0.87, 5.45], [8.28, 8.86, 3.95], [3.22, 6.79, 0.59], [5.58, 2.53, 10.72], [8.04, 4.7, 2.17], [4.01, 9.38, 8.67], [7.68, 5.57, 10.32], [4.87, 4.46, 1.95], [6.78, 9.73, 7.38], [10.78, 5.6, 2.92], [5.48, 5.36, 6.52], [3.34, 9.89, 1.68], [0.4, 5.64, 11.26], [8.18, 10.18, 10.36], [1.08, 8.4, 8.07], [6.09, 11.16, 0.95], [2.01, 0.06, 10.16], [8.63, 0.52, 3.29], [4.76, 6.43, 9.34], [0.36, 2.56, 10.76], [11.18, 9.3, 10.83], [4.98, 2.36, 7.42], [8.57, 1.88, 0.75]], "La": [[3.1, 10.9, 5.24], [8.69, 2.34, 8.8]], "O": [[1.05, 6.68, 7.62], [4.6, 6.11, 1.41], [1.61, 0.23, 8.34], [7.06, 8.07, 6.95], [3.48, 10.4, 9.97], [0.37, 8.66, 1.14], [8.71, 3.14, 2.04], [1.65, 6.25, 1.06], [5.08, 8.17, 9.35], [7.14, 5.38, 7.05], [4.4, 6.09, 7.67], [5.33, 0.81, 10.91], [0.2, 7.09, 3.57], [7.87, 10.24, 8.64], [11.17, 2.24, 8.95], [9.65, 6.62, 7.29], [7.82, 1.64, 4.4], [10.89, 6.52, 9.95], [2.46, 9.7, 3.14], [8.5, 0.61, 10.57], [3.47, 8.5, 0.66], [0.34, 11.01, 10.74], [10.87, 9.19, 7.67], [6.88, 9.78, 0.18], [7.05, 7.66, 4.17], [8.72, 4.65, 9.27], [3.25, 6.27, 10.19], [0.85, 4.56, 3.42], [5.13, 10.27, 7.65], [7.84, 5.76, 0.77], [6.58, 1.68, 7.08], [0.8, 1.7, 6.26], [9.49, 9.08, 10.64], [4.62, 8.91, 5.23], [0.96, 4.2, 10.48], [9.41, 2.59, 6.65], [2.06, 1.84, 10.24], [7.13, 1.07, 1.72], [3.54, 1.43, 7.14], [5.06, 0.76, 4.89], [0.83, 2.3, 1.25], [2.02, 1.3, 3.59], [4.88, 3.74, 6.32], [4.61, 3.34, 0.66], [5.07, 2.91, 9.08], [9.59, 0.76, 1.82], [9.53, 8.88, 5.23], [7.29, 2.92, 10.9], [3.58, 4.03, 3.07], [0.82, 10.0, 5.44], [10.48, 5.4, 1.22], [6.39, 4.54, 2.8], [10.1, 0.09, 4.25], [5.92, 5.34, 10.06], [2.89, 6.75, 3.63], [7.6, 10.34, 3.34], [1.2, 8.65, 9.83], [2.7, 8.92, 7.56], [7.39, 10.61, 6.0], [9.36, 8.42, 2.59], [4.95, 10.46, 2.05], [9.12, 5.37, 3.46], [7.79, 7.13, 9.45], [9.87, 2.66, 10.99], [5.07, 6.04, 4.96], [0.12, 4.49, 6.17], [2.48, 11.26, 0.88]], "Te": [[5.07, 7.7, 3.96], [10.91, 5.51, 8.19], [11.19, 8.86, 3.0], [2.55, 5.07, 4.28], [10.42, 10.41, 6.09], [0.99, 0.7, 2.21], [1.68, 2.11, 8.01], [10.75, 2.9, 5.43]]}}, "density": {"method": "The volume that VASP's r²SCAN+rVV10 gave after the learned potential's quench.", "known_error": "It was 4% from the measured density (root mean square) in 45 oxide glasses and dense films.", "g_per_cm3": 4.77}, "thermal_conductivity": {"method": "Calculated by the harmonic theory of Allen and Feldman, in r²SCAN+rVV10 without spin, by our plane-wave PAW DFT code. That relaxed the cell's atoms again at its volume, to 0.003 eV/Å, and found its force constants by perturbation theory, at 500 eV and Γ. They were interpolated to 4×4×4 wavevectors, with the long-ranged forces of the Born charges. A mode's diffusivity sums its couplings to the others by the heat flux, and we gave that sum's delta function a Gaussian's standard deviation of 1 meV, which is four spacings of the lower half of the modes. The modes have Bose–Einstein statistics, and the structure is frozen at every temperature. Anharmonicity, the long free paths of sound waves, any electrons' heat and a film's interfaces are left out.", "known_error": "It usually reads low, and it failed its check on films. For about 55 bulk oxide glasses at room temperature, it gave a median 0.8 of the measured value, and 0.65 to 1.1 for eight in ten. About a quarter of those were measured as diffusivities, which we multiplied by our own heat capacities. For 19 oxide and nitride films the median was 0.8 too, but that range was 0.5 to 1.6, and it predicted the changes between one laboratory's films no better than assuming none. In–Zn and In–Ga–Zn oxides read 0.45 to 0.75, and no oxide of Hf or Zr could be checked. Other temperatures are nearly unchecked, and the cold values can be much lower still, as Si₃N₄'s was at 100 K.", "at_300_k_w_per_m_k": 0.543, "along_x_y_and_z_at_300_k_w_per_m_k": [0.609, 0.526, 0.493], "by_temperature_w_per_m_k": {"100 K": 0.328, "150 K": 0.418, "200 K": 0.475, "250 K": 0.514, "300 K": 0.543, "400 K": 0.58, "500 K": 0.603, "600 K": 0.617}}, "dielectric_response": {"method": "Perturbation theory in r²SCAN+rVV10 by our DFT code, on a shifted 2×2×2 mesh, with the ions' part from the harmonic modes at Γ. One soft mode can dominate that part in a cell.", "known_error": "These weren't themselves checked against measurements. In 356 oxide cells both constants were a median 2% above those of a method in VASP, whose static constant erred by about 25% against measured oxides. That one was 1.6 to 1.8 times too high for five of nine films with much La or Zr, and only 0.4 to 0.6 of the four highest measured constants, those of Nb₂O₅, SrTa₂O₆, LaLuO₃ and a bismuth borate.", "electronic_dielectric_constant": 3.43, "static_dielectric_constant": 10.7, "mean_born_charges_e": {"Ge": 3.53, "La": 4.29, "O": -1.86, "Te": 3.89}}, "run_times": ["r²SCAN+rVV10 relaxation, perturbation theory with a field and Allen–Feldman sums in our DFT code (101 atoms): 716 s on 16 vCPUs (AMD EPYC)."]}